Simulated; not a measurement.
{"formula": "Tl4PoBr2", "space_group": "I-42d", "property": "orbital make-up of the electronic states", "method": {"name": "r²SCAN+rVV10, with Löwdin's projections of the states", "program": "our DFT code", "known_error": "In our tests on 61 crystals, our DFT code and VASP agreed within 0.05 eV on a centre and 1 point on a share nine times in ten, but another choice of orbitals often changes a share by 10 to 60% of itself, and typically moves a centre by 0.1 eV, or by 0.3 for an early metal's d and 0.7 for a metal's p."}, "notes": ["Our DFT code projects the states on free atoms' orbitals, made orthogonal by Löwdin's method, and our own script averages over energy, so counts and shares are approximate.", "A shell's centre is the mean energy of the middle 80% of its filled states, over all its element's atoms, and its marks are the means around their 10% and 90% points. Its count includes its share of the bonds, so a formally empty shell has one too.", "Energies are from the valence-band top, and states are counted down to −17 eV. A shell may have gaps between its marks, so its centre is a mean and needn't be a level. Weight in a distant band can pull a mark far out, and the centre too.", "The shares of the highest filled and the lowest empty state are means over any states that are degenerate with them. Those within 0.3 eV can differ, since a flatter band nearby can outweigh that state.", "The rest of the states lies in shells that aren't named, such as most elements' outer s, or in no orbital, as between the atoms.", "These states are calculated without spin–orbit coupling, which would split Br 4p, Po 6p and Tl 6p, and could mix or swap the make-up of the band edges.", "The remaining notes are on the crystal's structure and ground state.", "Nearly all the compounds of Po from which the hull is built are copies of like elements' compounds, so a missing competing phase is likelier than usual.", "The ground state's two gaps alone don't show whether spin–orbit coupling has inverted the bands.", "Without spin–orbit coupling, the gap in r²SCAN+rVV10 of a compound of Pb, Bi or Po can be far wider than the real one, as it is in PbTe and Bi₂Te₃.", "With spin–orbit coupling a gap in r²SCAN+rVV10 is usually too narrow, unless the bands are inverted, so it needn't be nearer the real one than the gap without."], "values": {"filled_shells": {"Tl 6s": {"electrons_per_atom": 1.9, "centre_eV": -4.92, "lower_mark_eV": -6.3, "upper_mark_eV": -1.4}, "Tl 6p": {"electrons_per_atom": 1.0, "centre_eV": null, "lower_mark_eV": null, "upper_mark_eV": -0.6}, "Po 6p": {"electrons_per_atom": 4.3, "centre_eV": -1.33, "lower_mark_eV": -4.9, "upper_mark_eV": -0.3}, "Br 4p": {"electrons_per_atom": 5.3, "centre_eV": -2.88, "lower_mark_eV": -4.8, "upper_mark_eV": -1.8}}, "shares_within_0.3_eV_of_the_valence_band_top_percent": {"Po 6p": 52, "Tl 6s": 22, "Tl 6p": 17, "Br 4p": 8, "the rest": 2}, "shares_within_0.3_eV_of_the_conduction_band_bottom_percent": {"Tl 6p": 78, "Br 4p": 4, "Po 6p": 2, "Tl 6s": 2, "the rest": 14}, "shares_of_the_highest_filled_state_percent": {"Po 6p": 55, "Tl 6s": 27, "Tl 6p": 14, "Br 4p": 2, "the rest": 1}, "shares_of_the_lowest_empty_state_percent": {"Tl 6p": 81, "Tl 6s": 1, "Po 6p": 1, "Br 4p": 1, "the rest": 15}}, "structure": {"cell": {"a": 9.762, "c": 10.074}, "sites": [["Tl", "16e", 0.0751, 0.1703, 0.3014], ["Po", "4a", 0, 0, 0], ["Br", "8d", 0.3557, 0.25, 0.125]], "relaxed_in": "r²SCAN+rVV10", "starting_structure": "a guess, made by putting other elements into another crystal's structure, with its cell estimated from like compounds, by learned potentials and a fit to DFT's volumes"}, "ground_state": {"method": "r²SCAN+rVV10", "program": "our DFT code", "energy_above_hull_meV_per_atom": 26, "magnetic_order": "none"}, "notes_on_the_results": {"notes": ["Part of Tl 6p lies far down, among the s bands, which pull its lower mark down to −12.9 eV, and can pull its centre too, which comes out at −3.83 eV, so neither is given as a value."]}, "run_times": {"this_property": ["Our DFT code, r²SCAN+rVV10 single point with density of states (14 atoms, 4×4×4 k-mesh, 8×8×8 k-mesh for the density of states): 78 s on 16 vCPUs (Intel Xeon)."]}}